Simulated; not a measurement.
{"step": "SiH3N(CH3)2* → SiH2N(CH3)2* + H*", "covered_by": "C6H6*, 3 in the cell, or 1.7 a nm²", "abbreviations": {"C6H6": "benzene, C6H6"}, "face": "C54-TiSi₂(111)", "about": "Part of a network of reactions for the thermal atomic layer deposition of TiSi2 on itself. The slab was cut from the crystal at rev-vdW-DF2's lattice (a = 4.805, b = 8.267, c = 8.541 Å), and is 6.9 Å thick, with its lowest 42% of atoms held and Si outermost. In rev-vdW-DF2 it had the lowest surface energy of 26 endings of 9 low-index faces that aren't polar, each in its smallest cell, at chemical potentials midway between those of the film's equilibria with its two neighbouring solids. In rev-vdW-DF2's tests of this slab with Cl, CO and an adatom, a finer k-mesh than the energies' moved an energy of adsorption by up to 0.01 eV (1.1%), a wider cell (where the site was the same) by 0.006 eV (0.5%), and more held layers by 0.04 eV (3.5%), where the percentages are of those energies' mean size. The film is taken to be this form of the crystal, though it may grow in another, or be amorphous.", "method": "Plane-wave PAW DFT in our DFT code. rev-vdW-DF2 made the structures and vibrations, from starts that learned potentials proposed, and r²SCAN+rVV10, optB88-vdW and RPBE are single points on those structures. optB88-vdW is close kin to rev-vdW-DF2, so their agreement shows little. RPBE has no dispersion, so it binds large fragments too weakly, to the slab and to each other. A star marks what is adsorbed. Energies are electronic, with no zero-point energy unless they say so. PET-MAD ran with D3 dispersion. The slab is Ti32Si64, with its lowest 40 atoms held, in a cell of 1.82 nm² by 25 Å, with a dipole correction. Its k-mesh is 2×2 shifted for structures and 2×2 shifted for energies, which are extrapolated from a Gaussian smearing of 0.2 eV. Each energy had a search for lower electronic states. rev-vdW-DF2's also tested for a magnet, and the other methods have spin only where it found one. In a bond or a structure the slab's atoms are marked (s) and the layer's (l), and z is from the slab's highest atom under the layer alone. Atoms count as bonded within 1.22 times the sum of their covalent radii plus 0.1 Å, and hollows of different stacking aren't told apart. Wavenumbers are with the slab held still, so by the reduced mass the stretch of a bond to one of its atoms is too low, by up to about half where that atom is much the lighter. The layer is held still too, so the stretch of a heavy atom's bond to one of its light atoms can be several times too low. The layer's copies are spectators, and whatever the equation names is added to them. Every structure has that same count, which stay whole on the slab but are arranged anew, and its energy is taken against the layer alone, as its own search arranged it, which needn't be the lowest way. What is added can squeeze the spectators into the rest of a small cell, which can cost more than on a wide face at this coverage. Only a metal atom that is added, bare or in a complex, may bond to spectators, and not if one of its ligands is their like. Any other bond to one counts as another species, and so as another step. Whether such a layer would form, or last at a process's temperature, isn't tested here. Each reactant and product is at its lowest found, in a cell of its own with the whole layer. But SiH3N(CH3)2* was sought by landing the free molecule, so a lower form may lie behind a barrier. A path may pass through such a form, and the values still count from the given one.", "the_layer_alone_in_rev-vdW-DF2": {"copies_by_their_bonds": {"no bond to the slab": 3}}, "search": "The learned potential PET-MAD began 18 scans and 40 guesses with the bonds half made, tried tops in 80 further arrangements of the spectators, and refined the lowest. DFT tried 4 of its lowest paths, and a lower one may exist. Moves between sites, of the spectators too, are taken to be faster than the step.", "known_errors": ["Against 15 barriers of small molecules on Ru, Rh, Ir and NiAl, derived from measurements (three are those of functionals that match molecular beams, one of them RPBE), the mean absolute error was 0.41 eV (46% of the mean size) in rev-vdW-DF2, 0.50 (55%) in r²SCAN+rVV10, 0.35 (39%) in optB88-vdW and 0.16 (18%) in RPBE. On average rev-vdW-DF2 put the 7 from the gas 0.56 eV (77%) too low, the 5 splittings on the surface 0.29 eV (31%) too low and the 3 recombinations 0.28 eV (22%) too high. In rev-vdW-DF2, 29 differences between them of over 0.2 eV (0.87 on average) were 58% off, and 86% had the right sign. So rev-vdW-DF2 missed our pass mark (0.2 eV and 25%, with differences under 50% off and 85% right in sign). RPBE met it. Trends between faces are barely tested. No measured case had a halogen, a precursor or a large ligand, or was on Mo or a silicide.", "That check is of clean faces. Among spectators only two values were checked, water's binding among O on Ru and CO's barrier to burning among O on Rh (with 0.44 of a layer, against the measured 0.5), and the mean absolute error was 0.18 eV (20% of the mean size) in rev-vdW-DF2, 0.33 (37%) in r²SCAN+rVV10, 0.18 (21%) in optB88-vdW and 0.27 (30%) in RPBE. These are too few for a pass.", "A lower arrangement may exist. A fragment that is no step's reactant has seldom had such a start.", "Of 161 random states and tops on covered faces, a search twice as long from another seed found one lower by over 0.1 eV for 29 (18%), by 1.12 eV at most, and only a higher one for 25. It found one for 1 of the 2 that had none.", "In 14 random cases with no spin in the narrower cells, VASP's r²SCAN+rVV10 gave the saddles' heights over their two ends within 0.008 eV of this program's on average (1.0% of their mean size), and 0.04 eV at worst."], "outcome": "The top is a saddle that was converged on DFT's forces, with a negative curvature along its mode. DFT relaxations from its two sides gave the structures before and after it. Those could stop at 0.05 eV/Å, so either may be a shelf and no true minimum.", "top_above_the_reactants_eV": {"covered": {"rev-vdW-DF2": 0.04, "r²SCAN+rVV10": 0.08, "optB88-vdW": 0.04, "RPBE": 0.07, "range": "0.04 eV, of values near zero (0.04 eV without RPBE)"}, "clean": {"rev-vdW-DF2": 0.02, "r²SCAN+rVV10": 0.01, "optB88-vdW": 0.03, "RPBE": 0.01}}, "top_above_the_free_molecule_eV": {"covered": {"rev-vdW-DF2": -1.01, "r²SCAN+rVV10": -0.98, "optB88-vdW": -0.99, "RPBE": 0.04, "range": "1.05 eV, 139% of their mean size (0.03 eV without RPBE)", "signs": "differ, but only by RPBE's"}, "clean": {"rev-vdW-DF2": -1.01, "r²SCAN+rVV10": -1.1, "optB88-vdW": -0.92, "RPBE": 0.0}}, "rise_of_the_top_from_the_clean_face_eV": {"rev-vdW-DF2": 0.0, "r²SCAN+rVV10": 0.12, "optB88-vdW": -0.07, "RPBE": 0.04, "range": "0.19 eV, of values near zero (0.19 eV without RPBE)", "signs": "differ"}, "rates": {"about": "By transition-state theory, at kT/h over the highest in free energy of the top and the two sides, with no tunnelling, diffusion or count of equivalent paths. Where two fragments meet, a constant is per site, and is to be multiplied by both coverages. The adsorbate's atoms vibrate harmonically on a rigid slab, with imaginary modes and those under 50 cm⁻¹ raised to that, which understates the entropy of what is loosely bound. They leave out the layer's own vibrations and the entropy of its arrangements. The products apart have no energy here, so no rise to them is counted.", "°C": [200, 300, 400], "forward": {"rev-vdW-DF2_zero_point_change_to_the_top_eV": -0.04, "rev-vdW-DF2_prefactor_over_the_top_at_300_°C_per_s": "1.0e+13", "log10_rate_constant_per_s": {"rev-vdW-DF2": [12.9, 13.0, 13.0], "r²SCAN+rVV10": [12.5, 12.6, 12.7], "optB88-vdW": [12.9, 13.0, 13.0], "RPBE": [12.7, 12.8, 12.8], "range": [0.4, 0.4, 0.3], "range_without_RPBE": [0.4, 0.4, 0.3]}}, "from_the_gas": {"about": "Of an ideal gas that is trapped at every collision, and then either leaves or takes this step, on 15 sites a nm². It assumes a free way to where the path begins, which may be a ready hole in the layer, so the real chance may be orders of magnitude lower.", "collisions_per_site_and_s_at_10_Pa": [9300.0, 8500.0, 7800.0], "log10_chance_per_collision_if_the_way_in_is_free": {"rev-vdW-DF2": [0.0, 0.0, 0.0], "r²SCAN+rVV10": [0.0, 0.0, 0.0], "optB88-vdW": [0.0, 0.0, 0.0], "RPBE": [-5.7, -5.6, -5.4], "range": [5.7, 5.6, 5.4], "range_without_RPBE": [0.0, 0.0, 0.0]}}}, "in_rev-vdW-DF2": {"apart": {"SiH3N(CH3)2*": "N to 1 Si; Si to 1 Si and 1 Ti; H to 1 Ti", "H*": "H to 1 Si and 1 Ti"}, "along_the_path": {"before": {"eV_against_the_top_on_the_structures_mesh": -0.04, "parting_Si10–H11_Å": 1.77, "bonded": "N to 1 Si; Si to 1 Si and 1 Ti; H to 1 Ti"}, "top": {"eV_against_the_top_on_the_structures_mesh": 0.0, "parting_Si10–H11_Å": 2.24, "bonded": "N to 1 Si; Si to 1 Si and 1 Ti; H to 1 Si and 1 Ti"}, "after": {"eV_against_the_top_on_the_structures_mesh": -0.17, "parting_Si10–H11_Å": 2.71, "bonded": "N to 1 Si; Si to 1 Si and 1 Ti; H to 1 Si and 1 Ti"}}, "at_the_top": {"bonds_to_the_slab_Å": {"N5–Si(s)": [1.98], "Si10–Ti(s)": [2.6], "Si10–Si(s)": [2.61], "H11–Si(s)": [1.74], "H11–Ti(s)": [1.85]}, "own_bonds_Å": {"C1–N5": 1.48, "N5–C6": 1.48, "N5–Si10": 1.89, "Si10–H12": 1.51, "Si10–H13": 1.51}, "bader_charge_e": -0.94, "bader_charges_e": {"C1": 0.3, "N5": -1.51, "C6": 0.29, "Si10": 1.7}, "work_function_eV": {"the_layer_alone": 4.35, "with_it": 4.11}, "wavenumbers_cm-1": "338i 50 68 106 189 198 241 248 276 288 337 414 435 534 693 787 863 894 912 1024 1075 1118 1145 1215 1272 1386 1412 1421 1427 1440 1444 2049 2057 2906 2915 2975 2980 3006 3016", "to_the_nearest_spectators_Å": ["H2–H(l) 2.53", "H3–H(l) 2.70", "H12–H(l) 3.24"], "structure_Å": "C1 0.00 0.00 2.81; H2 0.15 1.01 2.41; H3 -1.07 -0.25 2.73; H4 0.31 -0.02 3.87; N5 0.79 -0.97 2.03; C6 0.59 -2.35 2.52; H7 -0.47 -2.63 2.40; H8 1.19 -3.05 1.93; H9 0.88 -2.42 3.58; Si10 2.59 -0.47 1.68; H11 4.31 -0.28 0.25; H12 2.71 0.76 2.53; H13 3.34 -1.54 2.43; Si(s) 0.54 -0.73 0.08; Ti(s) 2.86 -0.10 -0.89; Si(s) 5.10 1.26 0.04; H(l) -0.70 2.88 3.89; H(l) -3.75 -0.10 3.08; H(l) 3.93 3.74 2.95"}}, "notes": ["Some of the clean face's values are from a cell of another width."], "doubts": ["The barrier to getting through the layer from the gas has no estimate here, and may be what limits this step.", "Some of these results are doubtful; see the notes after them."], "notes_on_the_results": {"doubts": ["In rev-vdW-DF2 1 of 5 starts of SiH3N(CH3)2* on the clean face didn't stay as they were. The lowest of those became SiH2N(CH3)2* + H*, 0.27 eV above the given state, which may be short-lived."]}, "run_times": ["a search for a fragment's layers with the learned potential PET-MAD (192 atoms): 5,663 s on 16 vCPUs (AMD EPYC).", "anneals by molecular dynamics, and relaxations with a learned potential, and not DFT (132 atoms): 143 s on one shared H100.", "relaxations with a learned potential, and not DFT (132 atoms): 3 s on one shared H100.", "rev-vdW-DF2 relaxation of a slab in our DFT code, 4 runs (132 atoms): 192 to 464 s each on 16 vCPUs (AMD EPYC).", "rev-vdW-DF2 single point on a slab in our DFT code, with a search for lower electronic states, 3 runs (132 to 145 atoms): 32 to 2,276 s each on 16 vCPUs (AMD EPYC, Intel Xeon).", "a search for a fragment's poses with the learned potential PET-MAD (109 atoms): 1,008 s on 16 vCPUs (AMD EPYC).", "a search for a step's saddles with the learned potential PET-MAD, 2 runs (109 to 145 atoms): 1,032 to 3,409 s each on 16 vCPUs (Intel Xeon).", "a search for a fragment's poses among spectators with the learned potential PET-MAD (145 atoms): 1,310 s on 16 vCPUs (AMD EPYC).", "rev-vdW-DF2 search for a saddle and its ends in our DFT code, with the learned potential PET-MAD choosing the steps (145 atoms): 1,663 s on 16 vCPUs (AMD EPYC).", "r²SCAN+rVV10 single point on a slab in our DFT code, with a search for lower electronic states, 2 runs (132 to 145 atoms): 121 to 161 s each on 16 vCPUs (AMD EPYC).", "optB88-vdW single point on a slab in our DFT code, with a search for lower electronic states, 2 runs (132 to 145 atoms): 52 to 93 s each on 16 vCPUs (AMD EPYC, Intel Xeon).", "RPBE single point on a slab in our DFT code, with a search for lower electronic states, 2 runs (132 to 145 atoms): 50 s each on 16 vCPUs (AMD EPYC, Intel Xeon).", "rev-vdW-DF2 force constants of an adsorbate by finite differences in our DFT code, 3 runs (145 atoms): 389 to 593 s each on 16 vCPUs (AMD EPYC)."]}